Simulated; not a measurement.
{"formula": "Sc3GaC", "space_group": "Pm-3m", "property": "surface energy and work function", "of": {"face": "(1 1 1)", "terminations": ["C, with Sc3Ga at 1.29 Å beneath it as cut", "Sc3Ga, with C at 1.29 Å beneath it as cut"]}, "method": {"name": "r²SCAN on a slab", "program": "dft", "known_error": "In our r²SCAN tests, work functions were 0.2 eV too low on average and up to 0.7 (37 faces of 16 crystals), and five elements' mean surface energies within 21% of measurement; compounds' are untested."}, "notes": ["The surface stress is rough: in our test on one face of a metal, it went from 0.8 to 1.9 N/m with the mesh and the thickness.", "The cut breaks 17.4 Sc–Ga (3.16 Å), 17.4 Sc–Sc (3.16 Å) and 8.7 Sc–C (2.23 Å) bonds per nm², for the two new faces together.", "The slab's two sides differ, so its energy and stress are their means, and any pair of numbers is in the order of the terminations.", "The slab is bare and stoichiometric. A learned potential (PET-OMat) chose its cut and starting positions, from which r²SCAN relaxed it, with its middle held. A reconstruction may have been missed, and no other thickness was tried."], "caution": "The crystal's structure or ground state is in some doubt; see the notes after the results.", "structure": {"cell": {"a": 4.467}, "sites": [["Sc", "3c", 0, 0.5, 0.5], ["Ga", "1a", 0, 0, 0], ["C", "1b", 0.5, 0.5, 0.5]], "relaxed_in": "r²SCAN", "starting_structure": "a calculated one from the Materials Project", "slab": {"atoms": 30, "thickness_A": 15.5, "surface_cell": {"a": 6.32, "b": 6.32, "gamma": 60.0}}}, "values": {"mean_surface_energy_J_per_m2": 2.31, "work_function_eV": [4.74, 3.78], "mean_tensile_surface_stress_averaged_over_directions_N_per_m": 0.1, "outer_atoms_move_out_from_slab_middle_A": [{"C": -0.23}, {"Sc": -0.05, "Ga": -0.13}]}, "ground_state": {"method": "r²SCAN", "program": "dft", "energy_above_hull_meV_per_atom": 0, "magnetic_order": "none"}, "notes_on_the_results": {"notes": ["Another cut of this face gives 2.23 J/m².", "The remaining notes are on the crystal's structure and ground state.", "The ground state's bands, in r²SCAN, touch or overlap only slightly, and that functional can close a real gap."]}, "run_times": {"this_property": ["The learned potential PET-OMat, first guess at the structure, which DFT may not use (5 atoms): 8 s on 4 vCPUs (Intel Xeon).", "The learned potential PET-OMat, screening and relaxations of candidate slabs, 3 runs (at most 112 atoms): from 34 s (1 face) to 84 s (7 faces) on 16 vCPUs, summing to 2.5 min.", "r²SCAN relaxation in a fixed cell (15 atoms, 81 k-points, cell with vacuum, 5 steps): 29 s on 4 vCPUs (Intel Xeon 6975P-C).", "r²SCAN single point, 3 runs: from 17 s (5 atoms, 2,535 k-points) to 32 s (5 atoms, 2,457 k-points) on 4 vCPUs, summing to 73 s.", "r²SCAN relaxation in a fixed cell, 3 runs (cell with vacuum): from 36 s (25 atoms, 54 k-points, 4 steps) to 2.3 min (60 atoms, 24 k-points, 7 steps) on 16 vCPUs (Intel Xeon), summing to 3.6 min.", "r²SCAN single point, 4 runs: from 29 s (30 atoms, 81 k-points, cell with vacuum) to 86 s (60 atoms, 45 k-points, cell with vacuum) on 16 vCPUs (Intel Xeon), summing to 3.4 min.", "r²SCAN single point (5 atoms, 2,106 k-points): 24 s on 4 vCPUs (AMD EPYC).", "Together these used 2.7 vCPU-hours.", "These runs were for 4 cuts of its faces together."]}}